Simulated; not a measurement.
{"formula": "HgIF", "space_group": "P2_1/m", "property": "refractive index and optical absorption", "method": {"name": "r²SCAN+rVV10 by independent particles, moved to HSE06's gap, without excitons, local fields, phonons or spin–orbit coupling", "program": "dft", "known_error": "In our tests on 54 crystals with direct gaps over 1.2 eV, it missed the refractive index measured below the gap by 3% on average, while Abbe numbers were about a quarter too high, and absorption near the edge was often only half the measured."}, "notes": ["Local fields would lower the index and the absorption most for light polarised perpendicular to its layers. In our tests on four layered semiconductors, that index less the one within the layers was 0.2 to 0.6 too high, so a large birefringence may be half the real one, and a small one many times too small or of the wrong sign. If p, d or f levels of Hg and I form a band edge, spin–orbit coupling mixes them, which can brighten a weak or forbidden transition, though not one that parity forbids, and can shrink the spread between polarisations.", "The onsets share the error of HSE06's gap. In our tests on 150 semiconductors to which it gave 1 to 4 eV, HSE06 missed the measured gap by 0.3 eV on average, and was up to about 1 eV too narrow in ionic ones.", "The remaining notes are on the crystal's structure and ground state.", "The gap of a halide in r²SCAN+rVV10 is typically 25 to 35% too narrow, by our tests.", "With spin–orbit coupling a gap in r²SCAN+rVV10 is usually too narrow, so it needn't be nearer the real one than the gap without."], "caution": "Some of these results are doubtful; see the notes after them.", "structure": {"cell": {"a": 4.113, "b": 4.132, "c": 9.128, "beta": 99.05}, "sites": [["Hg", "2e", 0.1874, 0.25, 0.3513], ["I", "2e", 0.6669, 0.25, 0.8362], ["F", "2e", 0.7628, 0.25, 0.4773]], "relaxed_in": "r²SCAN+rVV10", "starting_structure": "a calculated one from the Alexandria database"}, "values": {"refractive_index_at_long_wavelengths": 2.28, "electronic_permittivity": 5.2, "refractive_index_at_589_nm": 2.61, "refractive_index_at_589_nm_by_polarisation": {"at 33° from a": 2.08, "at 24° from c": 2.51, "along b": 3.15}, "birefringence_at_long_wavelengths": 0.609, "birefringence_at_589_nm": 1.07, "abbe_number": null, "onset_of_direct_absorption_at_1_per_μm_eV": 2.02, "onset_above_band_gap_eV": 0.28, "onset_of_direct_absorption_at_10_per_μm_eV": 2.94, "direct_absorption_at_589_nm_per_μm": 2.9, "efficiency_of_an_ideal_solar_cell_0.5_μm_thick_by_direct_absorption_percent": 18.9}, "ground_state": {"method": "r²SCAN+rVV10", "program": "dft", "energy_above_hull_meV_per_atom": 16, "magnetic_order": "none"}, "notes_on_the_results": {"notes": ["Every transition is moved up by 0.66 eV, which makes the least direct gap 1.93 eV, as in HSE06. The band gap in HSE06 is 1.74 eV, and without phonons nothing is absorbed between the two.", "The transition across r²SCAN+rVV10's least direct gap, at Γ, is weak: its Kane energy 2|p|²/m is 0.63 eV, as a mean over polarisations. The first transition at that point whose mean Kane energy is 1 eV or more lies 0.09 eV higher.", "Some polarisation reaches 1 per μm at 1.97 eV, and at 2.38 eV all of them do, a spread of 0.42 eV. The first polarisation lies nearly perpendicular to the bc plane and the last nearly perpendicular to the ab plane, 81° apart.", "Up to 9 eV, the mean ε₂, smoothed by 0.1 eV, has peaks of 6.5 at 4.1 eV, 2.7 at 5.6 eV and 5.7 at 7.5 eV.", "Light of 589 nm lies above the direct gap, so the index there is the real part of a complex one, which we haven't tested and which can change fast with the wavelength. The mean index rises by 0.1007 from 656 to 486 nm, for an Abbe number of 16.0, which doesn't count, since the crystal absorbs at or near those wavelengths.", "Sunlight (AM1.5G) offers 21.4 mA/cm² above the band gap of 1.74 eV, of which a film 500 nm thick on a mirror, with no reflection at its front, absorbs 14.4 by direct transitions. With only the radiative loss of a perfect absorber with that gap, a film's efficiency would be 18.9%.", "Spin–orbit coupling, which is left out, narrows the least direct gap by 0.28 eV, and may move the onsets by as much. The absorption at 589 nm could then be much stronger.", "The remaining notes are on the crystal's structure and ground state.", "The crystal's relaxation began in space group P-1 with 6 atoms in the primitive cell, and ended within 0.03 Å of the higher symmetry of space group P2_1/m."]}, "run_times": {"this_property": ["HSE06 single point with band energies (6 atoms, 112 k-points, bands at 5 k-points): 24 s on 16 vCPUs (AMD EPYC).", "r²SCAN+rVV10 single point with independent-particle optics (6 atoms, 120 k-points, 73 bands, k·p interpolation between the k-points): 39 s on 4 vCPUs (AMD EPYC).", "r²SCAN+rVV10 single point with independent-particle optics (6 atoms, 120 k-points, 1 k-point for the optics, 10 empty bands): 21 s on 4 vCPUs (AMD EPYC).", "Together these used 10 vCPU-minutes."]}}